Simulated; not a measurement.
{"formula": "CuMnO2", "space_group": "C2/m", "property": "the elastic constants, and the bulk, shear and Young's moduli", "method": {"name": "small strains, starting from the crystal as relaxed in PBE+U (U = 3.9 eV on Mn)", "program": "our DFT code", "run_in": "PBE+U", "as_run": ["Our DFT code strained the relaxed crystal, in PBE+U."], "by_quantity": ["bulk modulus: PBE+U, Hill's mean"], "in_general": "The cell is strained slightly along each independent direction, its atoms are relaxed, and the elastic constants are read from the stresses, in the ground state's own method and magnetic order. The moduli are Hill's means for a dense polycrystal at 0 K. They say how a perfect crystal gives at first, and nothing of when it yields or breaks. Our DFT code, VASP or ABINIT gives the forces and stresses, and our own scripts fit the constants to them. Outside our DFT code they also relax the atoms, and they correct VASP's stress for its cutoff."}, "notes": ["Our DFT code strained the relaxed crystal, in PBE+U."], "caution": "Some of these results are doubtful; see the notes after them.", "values": {"bulk_modulus_in_GPa": 103, "shear_modulus_in_GPa": 40, "Young's_modulus_in_GPa": 107}, "structure": {"cell": {"a": 5.771, "b": 2.95, "c": 5.903, "beta": 103.9}, "sites": [["Cu", "2a", 0, 0, 0], ["Mn", "2d", 0, 0.5, 0.5], ["O", "4i", 0.0946, 0, 0.3196]], "relaxed_in": "PBE+U (U = 3.9 eV on Mn)", "starting_structure": "a calculated one from the Materials Project"}, "notes_on_the_results": {"notes": ["Elastic constants in GPa (atoms relaxed under strains of about 1%, x along a and y in the plane of a and b, averaged over magnetic domains): C₁₁ = 104, C₁₂ = 44.8, C₁₃ = 71.1, C₂₂ = 210, C₂₃ = 88.8, C₃₃ = 338, C₄₄ = 28.7, C₅₅ = 18.4, C₆₆ = 39.0, C₁₅ = 0.1, C₂₅ = 0.4, C₃₅ = 3.2, C₄₆ = −2.1.", "A polycrystal, by Hill's mean: bulk modulus 103 GPa, shear modulus 40.3 GPa, Young's modulus 107 GPa, Poisson's ratio 0.33. The crystal is so anisotropic that the mean is only a rough guide, since Reuss's and Voigt's bounds put the shear modulus between 33.5 and 47.1 GPa."]}, "run_times": {"this_calculation": ["Our DFT code, PBE+U relaxation in a fixed cell for the elastic constants, 13 runs (8 atoms, 594 k-points, spin-polarised): from 17 s to 67 s (both of those: 3 steps) on 16 vCPUs, summing to 6.7 min."]}}